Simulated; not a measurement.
{"formula": "Ca2SnVO6", "space_group": "P2_1/c", "property": "Mössbauer parameters", "of": {"nucleus": "119Sn"}, "method": {"name": "r²SCAN", "program": "dft", "known_error": "In our tests its isomer shifts missed 27 measured ones by 0.12 mm/s on average, and its splittings were typically a quarter off, and too large for tin(II)."}, "notes": ["The parameters are for atoms at rest. Velocities are for the γ ray of 23.87 keV. They are calculated without the U, on the structure and in the magnetic order that r²SCAN+U gave. The splitting has the sign of eQVzz, for the excited level's tabulated quadrupole moment Q of −132 mb (Stone, IAEA, INDC(NDS)-0833, 2021).", "The hyperfine field rests on the calculated magnetic order, leaves out its orbital and dipolar parts, and isn't given as a value. At Sb in Pd₂MnSb it was 15% too large (Phys. Rev. C 13, OSTI 7362589).", "The isomer shift is against CaSnO₃ or SnO₂, from the density at the nucleus by a straight line that is fitted to the measured shifts of 27 sites. How well it ranks similar crystals hasn't been tested.", "Spin–orbit coupling is left out, which can move the gradients at and beside Sn. In our tests it moved some heavy elements' by next to nothing, and Bi's in Bi₂Se₃ by over half.", "The gradients are those of the magnetic state, whose order, uneven filling of the orbitals or slight distortion can give a site a gradient or an asymmetry that the structure's symmetry forbids.", "The remaining notes are on the crystal's structure and ground state.", "r²SCAN+U can choose the wrong magnetic order, or give one to a crystal that really has none.", "A U can give moments to a compound with one d electron that really has none, as it does the metal SrVO₃, and VO₂, whose ions really pair."], "caution": "The crystal's structure or ground state is in some doubt; see the notes after the results.", "structure": {"cell": {"a": 5.383, "b": 5.553, "c": 9.403, "beta": 124.38}, "sites": [["Ca", "4e", 0.262, 0.0508, 0.7504], ["Sn", "2a", 0, 0, 0], ["V", "2d", 0.5, 0, 0.5], ["O", "4e", 0.1638, 0.0303, 0.255], ["O", "4e", 0.2622, 0.6936, 0.0438], ["O", "4e", 0.3528, 0.2092, 0.0506]], "relaxed_in": "r²SCAN+U (U = 1 eV on V)", "starting_structure": "a calculated one from the Alexandria database"}, "values": {"sites": {"Sn": {"isomer_shift_mm_per_s": 0.12, "quadrupole_splitting_mm_per_s": -0.69, "Vzz_1e21_V_per_m2": 8.16, "asymmetry": 0.33, "Vzz_axis": "towards a neighbouring O", "contact_hyperfine_field_T": null}}}, "ground_state": {"method": "r²SCAN+U", "program": "dft", "energy_above_hull_meV_per_atom": 28, "magnetic_order": "ferromagnetic"}, "notes_on_the_results": {"notes": ["At Sn the calculation gives a contact hyperfine field of +15.0 T, counted as positive along the crystal's net spin moment.", "By Löwdin's projections, Sn's valence shell holds 0.79 s and 1.53 p electrons, of which the p orbital along the axis of Vzz holds 0.50 electrons, and the two across it 0.51 each on average. These counts move charge from anions to cations, so they compare only between sites with like neighbours, and to about 0.03 electron. In our tests an imbalance of under 0.2 electron followed the gradient poorly. In a few test crystals an s electron was worth about +3.6 mm/s of shift, and a p electron −0.4.", "The remaining notes are on the crystal's structure and ground state.", "The electrons with a U may settle in several states, and this is the lowest that a search found in this cell."]}, "run_times": {"this_property": ["r²SCAN single point (20 atoms, 36 k-points, spin-polarised): 31 s on 4 vCPUs (AMD EPYC).", "r²SCAN single point, 2 runs (20 atoms, 168 k-points, spin-polarised): 28 to 44 s each on 16 vCPUs (AMD EPYC).", "r²SCAN single point with electric field gradients (20 atoms, 168 k-points, spin-polarised): 27 s on 16 vCPUs (AMD EPYC).", "Together these used 28 vCPU-minutes."]}}